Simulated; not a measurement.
{"what": "The least recoil energy that knocks Si(OH) off a surface, as in sputtering and in the ion step of plasma atomic layer etching", "surface": "Si₀.₅Ge₀.₅(100), with OH on each dimer's Si and H on its Ge, on alternate sides of the row", "kick": "It's given to the group Si(OH), led by its Si, along the outward normal. All its atoms get the same velocity, whereas a real collision usually hits one. Of a recoil of the Si alone, only 62% would be the motion of the group as a whole, so its threshold could be quite different.", "series": "Other records change the material, its ending, the modifier, its coverage, the kicked atoms or the angle.", "method": "Born–Oppenheimer molecular dynamics in plane-wave PAW DFT, with r²SCAN in VASP, a cutoff of 400 eV and no dipole correction. It has a shifted 2×2 mesh, Gaussian smearing of 0.08 eV, whose free energy it follows, and the PAW files Ge, H, O and Si.", "search": "The kicked atoms are given one common velocity, and the rest start still, at 0 K. Velocity Verlet moves them on VASP's forces, with no thermostat and a time step that keeps each move under about 0.1 Å. As bonds stretch, the electrons are solved again from spin-polarised starts, and a lower state is taken. A trial near the threshold then goes back to about where that state became the lower. The energy that it still gains is added to the outward motion of the kicked atoms and their ligands. A trial ends once the leading atom has turned back, or has come clear, with whatever it carries, by 2.5 Å more than the covalent radii's sum and at least 4 Å, or by 0.8 Å less once it's over the whole slab and pulled by under 0.2 eV/Å. One that does neither in 1.6 ps or 700 steps, or that nears the slab's next image, counts as not leaving. One that is clear counts as leaving if it has energy to spare. That is its kinetic energy along the normal, less the binding that remains and the numerical drift of the total energy, of which a hot molecule, or one with atoms that weren't kicked, is charged only its rise's share. The binding comes from the slab and the fragment calculated apart, each neutral and as it stands. Kicks are tried until one that takes it off and one that doesn't lie within 6%. That assumes that a stronger kick never does less, which can fail where the atom runs into others or can take them with it. Where that seemed likely, a weaker kick was tried too.", "limits": "This is one site and one direction, and counts only the first flight. What leaves is taken to be neutral, and the electrons stay in their lowest state that was found. Their total spin is free to change, which a real flight may be too quick for, and would then cost more. There are no vibrations, which would spread the threshold, and no spin–orbit coupling, which would lower it for a heavy open-shell atom. It isn't the ion energy at which sputtering begins, since an ion passes on only part of its energy, and that has to be turned outwards.", "check_against_measurements": "Three thresholds in r²SCAN were checked against electron-beam damage. A threshold's largest part is the energy to free an atom, which was checked by 24 elements' cohesive energies, without zero-point or spin–orbit terms. In r²SCAN those are a mean of 0.36 eV (6%) off, and the differences between elements 0.51 eV (25%), of which 94% have the right sign. The three thresholds meet the marks that were set beforehand, and those differences miss theirs, of 20%. Neither check has a surface of this sort, so it's unchecked.", "slab": "Ge₂₈H₂₄O₄Si₂₈, over 122 Å². The slab was cut from the bulk crystal, with 7 atomic layers and an H-capped back. The lowest 2 layers and their H are held. The best arrangements from annealing with the learned potential PET-MAD-S were at most 0.01 eV lower in DFT. The alloy is one random arrangement, with each layer half Ge and every dimer Si–Ge, whereas Ge gathers at a real face. Its lattice is r²SCAN+rVV10's, from our DFT code. Its free atoms were relaxed in r²SCAN in VASP, to a largest force of 0.02 eV/Å.", "threshold_in_r²SCAN": {"eV": 7.34, "between_eV": [7.209, 7.605], "found": "where the spare energy vanishes, by interpolation", "the_Si_leaves_just_above_it_as": "Si(OH)", "ratio_to_the_frozen_removal_energy": 1.29, "note": "After a kick of 7.209 eV, Si(OH) comes clear, but too slowly along the normal to get away. It then still has 0.7 eV of sideways motion, and wasn't followed further, so it might bounce off, and a kick under this threshold remove it in the end."}, "the_kicked_atoms": {"about": "In r²SCAN, before the kick. Bonds are judged by distance, up to 1.25 times the covalent radii's sum, but none is counted between a compound's cations, and only one for an H on a non-metal. Bader's charges scatter by about 0.1 e between like atoms, and divide a bond between the host's own atoms unreliably.", "kicked_mass_Da": 45.1, "depth_of_the_Si_under_the_highest_atom_Å": 2.1, "bonds_to_the_rest_Å": {"Si–Ge": [2.39, 2.39, 2.46]}, "bonds_within_the_group_Å": {"Si–O": [1.66], "O–H": [0.96]}, "Bader_charges_e": {"the_kicked_Si": 1.16, "the_whole_group": 0.36, "mean_of_the_atoms_that_hold_it": {"Ge": -0.14}}, "the_slab's_gap_on_these_k_points_eV": 1.52}, "frozen_removal_energy": {"about": "The energy to take the kicked atoms far away with every atom frozen, theirs and the slab's, as single points on the r²SCAN structure. The slab and the free atoms are each neutral, and each the lowest that a few starting spins led to. The other methods start from r²SCAN's electronic states, and only rVV10 has long-range dispersion. Nothing relaxes, so it's more than a desorption energy.", "eV": {"r²SCAN": 5.71, "r²SCAN+rVV10": 5.9, "PBEsol": 5.64, "RPBE": 4.79, "HSE06": 5.78}, "the_methods": "agree that it costs energy", "spread_eV": 1.1, "spread_%_of_r²SCAN's": 19.3, "moments_in_r²SCAN_μB": {"free Si(OH)": 1, "the slab that is left": 1.0}}, "trials_in_r²SCAN": [{"kick_eV": 7.209, "outcome": "Si(OH) comes clear, but would fall back", "after_fs": 298, "steps_calculated": 199, "highest_rise_of_the_group's_centre_Å": 4.73, "kinetic_energy_along_the_normal_eV": 0.0, "binding_that_remains_eV": 0.16, "spare_eV": -0.18, "gained_by_changes_of_spin_state_eV": 0.04, "drift_of_the_total_energy_%_of_the_kick": 1.2}, {"kick_eV": 7.605, "outcome": "Si(OH) leaves", "after_fs": 151, "steps_calculated": 101, "highest_rise_of_the_group's_centre_Å": 4.35, "kinetic_energy_along_the_normal_eV": 0.7, "binding_that_remains_eV": 0.3, "spare_eV": 0.36, "gained_by_changes_of_spin_state_eV": 0.03, "drift_of_the_total_energy_%_of_the_kick": 0.5}, {"kick_eV": 8.288, "outcome": "Si(OH) leaves", "after_fs": 119, "steps_calculated": 81, "highest_rise_of_the_group's_centre_Å": 4.26, "kinetic_energy_along_the_normal_eV": 1.56, "binding_that_remains_eV": 0.27, "spare_eV": 1.16, "gained_by_changes_of_spin_state_eV": 0.09, "drift_of_the_total_energy_%_of_the_kick": 1.6}], "the_slowest_flight_that_left": {"about": "In r²SCAN, after the kick of 7.605 eV. The rise, the kinetic energy and the pull are along the normal, for the centre of mass of the kicked atoms with any ligands that hung on them, less any that have broken away. Their moment is that within the PAW spheres, which hold only part of it.", "columns": ["fs", "rise_Å", "kinetic_energy_eV", "the_cell's_potential_energy_eV", "pull_back_eV_per_Å", "moment_μB"], "rows": [[10.3, 0.57, 6.44, 1.15, 3.53, 0.0], [19.3, 1.01, 4.68, 2.78, 4.23, 0.0], [32.8, 1.54, 2.91, 4.39, 2.05, 0.0], [47.8, 2.03, 2.25, 4.83, 0.86, 0.0], [64.3, 2.52, 1.79, 4.98, 1.01, 0.0], [83.8, 3.02, 1.32, 5.27, 0.77, 0.13], [105.96, 3.51, 1.0, 5.59, 0.58, 0.18], [131.4, 4.0, 0.78, 5.95, 0.32, 0.2]], "hardest_pull_eV_per_Å": 4.28, "at_a_rise_of_Å": 1.08, "as_Si(OH)_comes_clear": {"angle_from_the_normal_deg": 32, "kinetic_energy_of_its_sideways_motion_eV": 0.27, "kinetic_energy_of_its_rotation_and_vibration_eV": 0.16, "kinetic_energy_of_the_slab_eV": 0.54, "largest_move_of_an_atom_of_the_slab_Å": 1.37}}, "tests_of_the_method": {"The frozen removal energy in r²SCAN on a Γ-centred 3×3 mesh": {"eV": 5.7, "difference_eV": -0.01, "difference_%": -0.1}}, "structure": {"about": "In Å, with atoms counted from 0.", "cell": [[11.067, 0.0, 0.0], [0.0, 11.067, 0.0], [0.0, 0.0, 25.2]], "symbols": ["Si", "Si", "Ge", "Si", "Ge", "Si", "Ge", "Ge", "Ge", "Si", "Ge", "Si", "Si", "Si", "Ge", "Ge", "Si", "Ge", "Ge", "Si", "Ge", "Si", "Si", "Ge", "Si", "Ge", "Si", "Ge", "Si", "Ge", "Ge", "Si", "Ge", "Si", "Si", "Ge", "Si", "Ge", "Ge", "Si", "Ge", "Si", "Si", "Ge", "Ge", "Ge", "Si", "Si", "Si", "Ge", "Si", "Ge", "Si", "Ge", "Si", "Ge", "H", "H", "H", "H", "H", "H", "H", "H", "H", "H", "H", "H", "H", "H", "H", "H", "O", "H", "H", "O", "H", "H", "O", "H", "H", "O", "H", "H"], "positions": [[8.3, 5.533, 2.959], [0.0, 8.3, 2.959], [8.3, 0.0, 2.959], [0.0, 2.767, 2.959], [2.767, 5.533, 2.959], [5.533, 8.3, 2.959], [2.767, 0.0, 2.959], [5.533, 2.767, 2.959], [9.683, 4.15, 4.343], [1.383, 6.917, 4.343], [9.683, 9.683, 4.343], [1.383, 1.383, 4.343], [4.15, 4.15, 4.343], [6.917, 6.917, 4.343], [4.15, 9.683, 4.343], [6.917, 1.383, 4.343], [0.049, 5.52, 5.708], [2.754, 8.275, 5.749], [0.003, 0.042, 5.769], [2.721, 2.81, 5.677], [5.539, 5.529, 5.73], [8.255, 8.302, 5.692], [5.547, 11.051, 5.719], [8.334, 2.739, 5.794], [1.363, 4.132, 7.137], [4.164, 6.915, 7.231], [1.402, 9.698, 7.075], [4.116, 1.39, 7.0], [6.94, 4.161, 7.08], [9.662, 6.905, 7.004], [6.904, 9.67, 7.176], [9.719, 1.398, 7.24], [2.726, 5.49, 8.628], [5.539, 8.304, 8.652], [2.773, 11.053, 8.378], [5.534, 2.78, 8.397], [8.284, 5.538, 8.385], [11.05, 8.329, 8.396], [8.341, 11.062, 8.649], [0.038, 2.768, 8.585], [4.215, 4.086, 9.984], [6.984, 6.841, 9.858], [4.087, 9.763, 9.856], [6.833, 1.431, 9.962], [9.641, 4.228, 9.886], [1.292, 6.982, 9.958], [9.768, 9.618, 9.945], [1.454, 1.293, 9.826], [6.045, 5.098, 11.154], [8.798, 7.778, 11.143], [5.005, 0.425, 11.144], [7.767, 3.331, 11.188], [10.534, 6.034, 11.178], [2.258, 8.891, 11.145], [0.489, 10.616, 11.096], [3.262, 2.164, 11.162], [7.483, 4.721, 2.046], [9.133, 6.326, 2.044], [0.831, 9.102, 2.049], [10.237, 7.505, 2.044], [7.467, 10.225, 2.018], [9.121, 0.841, 2.006], [10.257, 1.954, 2.036], [0.807, 3.582, 2.037], [3.584, 6.371, 2.0], [1.93, 4.685, 2.029], [6.342, 9.119, 2.042], [4.724, 7.488, 2.036], [1.928, 10.234, 2.017], [3.598, 0.842, 2.015], [6.372, 3.599, 2.017], [4.704, 1.916, 2.021], [5.567, 5.543, 12.68], [6.11, 6.191, 13.145], [8.359, 8.136, 12.584], [5.363, 10.929, 12.665], [5.916, 0.417, 13.228], [8.173, 2.979, 12.639], [10.866, 5.504, 12.715], [0.342, 6.066, 13.281], [2.658, 8.541, 12.598], [0.002, 11.069, 12.617], [0.577, 0.601, 13.109], [2.816, 2.489, 12.61]], "held_atoms": [0, 1, 2, 3, 4, 5, 6, 7, 8, 9, 10, 11, 12, 13, 14, 15, 56, 57, 58, 59, 60, 61, 62, 63, 64, 65, 66, 67, 68, 69, 70, 71], "kicked_atoms": [52, 78, 79], "direction_of_the_kick": [0, 0, 1], "moves_of_over_0.2_Å_by_the_end_of_the_trial_at_7.605_eV": {"Si 36": [0.12, 0.06, 0.18], "Ge 37": [-0.03, -0.14, 0.18], "Si 41": [0.14, 0.12, 0.2], "Ge 44": [0.37, 0.25, 0.16], "Ge 45": [-0.27, -0.36, 0.15], "Si 46": [-0.08, -0.19, 0.18], "Ge 49": [-0.2, 0.2, 0.75], "Si 52": [-0.1, 0.08, 4.56], "H 73": [-0.79, 0.26, -0.27], "H 74": [-0.89, 0.97, -0.39], "H 76": [0.05, -1.13, -0.48], "O 78": [-1.3, 1.62, 4.01], "H 79": [-1.57, 1.93, 3.77]}}, "run_times": ["r²SCAN relaxation in VASP (84 atoms): 767 s on 32 vCPUs (Intel Xeon).", "single point in VASP (r²SCAN), 7 runs (81 to 84 atoms): 78 to 885 s each on 32 vCPUs (AMD EPYC, Intel Xeon).", "single points of a free atom or molecule in VASP, in several spin states (r²SCAN), 4 runs (3 atoms): 41 to 54 s each on 16 vCPUs (AMD EPYC, Intel Xeon).", "a leg of a r²SCAN trajectory in VASP, 11 runs (84 atoms): 3,187 to 5,372 s each on 32 vCPUs (AMD EPYC, Intel Xeon).", "single points in VASP (r²SCAN, r²SCAN+rVV10, PBEsol, RPBE), 2 runs (81 to 84 atoms): 208 to 546 s each on 32 vCPUs (AMD EPYC).", "single points of a free atom or molecule in VASP, in several spin states (r²SCAN, r²SCAN+rVV10, PBEsol, RPBE) (3 atoms): 104 s on 16 vCPUs (AMD EPYC).", "r²SCAN single point in VASP, with Bader's charges by critic2 (84 atoms): 205 s on 32 vCPUs (AMD EPYC).", "single points in VASP (r²SCAN, HSE06), 2 runs (81 to 84 atoms): 1,173 to 1,611 s each on 32 vCPUs (AMD EPYC, Intel Xeon).", "single points of a free atom or molecule in VASP, in several spin states (r²SCAN, HSE06) (3 atoms): 90 s on 16 vCPUs (AMD EPYC)."]}